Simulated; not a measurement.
{"formula": "CdP2", "space_group": "Pna2_1", "property": "orbital make-up of the electronic states", "method": {"name": "r²SCAN, with Löwdin's projections of the states", "program": "our DFT code", "known_error": "In our tests on 61 crystals, our DFT code and VASP agreed within 0.05 eV on a centre and 1 point on a share nine times in ten, but another choice of orbitals often changes a share by 10 to 60% of itself, and typically moves a centre by 0.1 eV, or by 0.3 for an early metal's d and 0.7 for a metal's p."}, "notes": ["Our DFT code projects the states on free atoms' orbitals, made orthogonal by Löwdin's method, and our own script averages over energy, so counts and shares are approximate.", "A shell's centre is the mean energy of the middle 80% of its filled states, over all its element's atoms, and its marks are the means around their 10% and 90% points. Its count includes its share of the bonds, so a formally empty shell has one too.", "In our tests against measurement (in arXiv:1505.05245 and arXiv:2007.11150), r²SCAN put the d states of Zn and Cd 1.6 to 3.2 eV too high.", "Energies are from the valence-band top, and states are counted down to −17 eV. A shell may have gaps between its marks, so its centre is a mean and needn't be a level. Weight in a distant band can pull a mark far out, and the centre too.", "The shares of the highest filled and the lowest empty state are means over any states that are degenerate with them. Those within 0.3 eV can differ, since a flatter band nearby can outweigh that state.", "The remaining notes are on the crystal's structure and ground state.", "The gap in r²SCAN is typically 20 to 30% too narrow, by our tests."], "caution": "Some of these results are doubtful; see the notes after them.", "structure": {"cell": {"a": 9.932, "b": 5.434, "c": 5.202}, "sites": [["Cd", "4a", 0.1521, 0.101, 0], ["P", "4a", 0.0065, 0.7259, 0.1488], ["P", "4a", 0.1201, 0.441, 0.3456]], "relaxed_in": "r²SCAN", "starting_structure": "a measured one from the Crystallography Open Database"}, "values": {"filled_shells": {"Cd 4d": {"electrons_per_atom": 10.0, "centre_eV": -8.38, "lower_mark_eV": -8.8, "upper_mark_eV": -7.8}, "P 3p": {"electrons_per_atom": 3.8, "centre_eV": -3.36, "lower_mark_eV": -8.5, "upper_mark_eV": -0.6}}, "shares_within_0.3_eV_of_the_valence_band_top_percent": {"P 3p": 86, "Cd 4d": 3, "the rest": 11}, "shares_within_0.3_eV_of_the_conduction_band_bottom_percent": {"P 3p": 49, "Cd 4d": 1, "the rest": 51}, "shares_of_the_highest_filled_state_percent": {"P 3p": 89, "Cd 4d": 3, "the rest": 8}, "shares_of_the_lowest_empty_state_percent": {"P 3p": 48, "Cd 4d": 1, "the rest": 51}}, "ground_state": {"method": "r²SCAN", "program": "our DFT code", "energy_above_hull_meV_per_atom": 0, "magnetic_order": "none"}, "notes_on_the_results": {"notes": ["The rest of the states lies in shells that aren't named, such as most elements' outer s, or in no orbital, as between the atoms. At the conduction-band bottom it is so large that the named shells are a poor description. Most metals' empty p shells aren't projected on, so their neighbours' counts and shares take in part of that weight."]}, "run_times": {"this_property": ["Our DFT code, r²SCAN single point with density of states (12 atoms, 75 k-points, 660-point k-mesh for the density of states): 49 s on 16 vCPUs (AMD EPYC)."]}}